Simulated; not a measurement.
{"formula": "Cu2MgSnSe4", "space_group": "I-4", "property": "Seebeck coefficient against doping and temperature", "of": {"carriers": "electrons"}, "method": {"name": "Boltzmann equation at a constant relaxation time, on HSE06's bands with spin–orbit coupling, as our own script fitted them to its levels and r²SCAN's", "program": "The DFT code and BoltzTraP2 26.3.1", "known_error": "In our tests on 16 doped crystals with gaps under 1 eV in r²SCAN, it missed 66 measured coefficients by 20 μV/K in the median, and nine in ten by under 70."}, "notes": ["BoltzTraP2 interpolated the bands from 196 k-points that symmetry leaves distinct, and misses further points near the edges by about 2 meV.", "Each mass is that of one parabolic band with as many electrons and the same conductivity or Seebeck coefficient. Those are of the electrons alone, and count the undoped crystal's own among them.", "The values without an axis are for grains of all orientations side by side.", "While one sign of carrier conducts, the coefficient depends on how the relaxation time changes with energy, and not on its length. The second set of values has scattering in proportion to the density of states, which in doped crystals missed measurements by more, nearly always falling short, and sometimes had the wrong sign.", "Doping only moves the Fermi level in the static crystal's bands, which is crude at 10²¹ per cm³. Phonon drag and polarons are left out, and whether the crystal can be so doped or so heated isn't calculated.", "The remaining notes are on the crystal's structure and ground state.", "r²SCAN puts Cu's and Ag's filled d levels too high, so such a compound's gap is typically 0.6 to 1.1 eV too narrow, and can close."], "caution": "Some of these results are doubtful; see the notes after them.", "structure": {"cell": {"a": 5.754, "c": 11.597}, "sites": [["Cu", "2a", 0, 0, 0], ["Cu", "2c", 0, 0.5, 0.25], ["Mg", "2b", 0, 0, 0.5], ["Sn", "2d", 0, 0.5, 0.75], ["Se", "8g", 0.2267, 0.25, 0.1239]], "relaxed_in": "r²SCAN", "starting_structure": "a calculated one from the Open Quantum Materials Database"}, "values": {"net_doping_per_cm3": [1e+18, 1e+19, 1e+20, 1e+21], "seebeck_coefficient_microvolt_per_K": {"300 K": [-236, -86, -54, null], "600 K": [-338, -166, -99, null], "900 K": [-422, -248, -143, null]}, "seebeck_coefficient_with_scattering_by_density_of_states_microvolt_per_K": {"300 K": [-181, -44, 34, null], "600 K": [-266, -92, 29, null], "900 K": [-326, -141, 2, null]}, "seebeck_coefficient_by_axis_microvolt_per_K": {"a": {"300 K": [-236, -86, -57, null], "600 K": [-339, -168, -105, null], "900 K": [-428, -254, -152, null]}, "c": {"300 K": [-235, -85, -48, null], "600 K": [-334, -161, -84, null], "900 K": [-409, -233, -117, null]}}, "conductivity_over_relaxation_time_1e18_per_ohm_m_s": {"300 K": [0.2, 1.7, 10, null], "600 K": [0.17, 1.5, 9.4, null], "900 K": [0.14, 1.2, 8.4, null]}, "conductivity_over_relaxation_time_by_axis_1e18_per_ohm_m_s": {"a": {"300 K": [0.2, 1.8, 11, null], "600 K": [0.18, 1.6, 10, null], "900 K": [0.14, 1.3, 9.3, null]}, "c": {"300 K": [0.18, 1.5, 8.5, null], "600 K": [0.15, 1.4, 7.7, null], "900 K": [0.12, 1.1, 6.6, null]}}, "undoped_seebeck_coefficient_microvolt_per_K": {"600 K": -534, "900 K": -336}, "undoped_seebeck_coefficient_with_scattering_by_density_of_states_microvolt_per_K": {"600 K": -764, "900 K": -500}, "undoped_seebeck_coefficient_by_axis_microvolt_per_K": {"a": {"600 K": -548, "900 K": -355}, "c": {"600 K": -503, "900 K": -291}}, "undoped_conductivity_over_relaxation_time_1e18_per_ohm_m_s": {"600 K": 0.00052, "900 K": 0.02}, "undoped_conductivity_over_relaxation_time_by_axis_1e18_per_ohm_m_s": {"a": {"600 K": 0.00054, "900 K": 0.021}, "c": {"600 K": 0.00048, "900 K": 0.018}}, "undoped_carriers_of_each_sign_per_cm3": {"600 K": 2600000000000000.0, "900 K": 1.2e+17}, "fermi_level_above_the_conduction_band_bottom_eV": {"300 K": [0.0, 0.11, 0.35, null], "600 K": [-0.07, 0.08, 0.32, null], "900 K": [-0.17, 0.02, 0.27, null]}, "conductivity_mass_in_electron_masses": {"300 K": [0.14, 0.17, 0.28, null], "600 K": [0.17, 0.19, 0.3, null], "900 K": [0.21, 0.23, 0.34, null]}, "seebeck_mass_in_electron_masses": {"300 K": [0.13, 0.14, 0.4, null], "600 K": [0.15, 0.16, 0.39, null], "900 K": [0.2, 0.22, 0.41, null]}, "highest_power_factor_over_relaxation_time_1e10_W_per_m_K2_s": {"300 K": 3.7, "600 K": 12, "900 K": 22}, "doping_at_that_power_factor_per_cm3": {"300 K": 2e+20, "600 K": 3e+20, "900 K": 4e+20}, "seebeck_coefficient_at_that_power_factor_microvolt_per_K": {"300 K": -46, "600 K": -78, "900 K": -102}, "with_a_coefficient_of_at_least_100_microvolt_per_K": {"highest_power_factor_over_relaxation_time_1e10_W_per_m_K2_s": {"300 K": 1.4, "600 K": 9.0}, "doping_at_that_power_factor_per_cm3": {"300 K": 4e+18, "600 K": 9e+19}, "seebeck_coefficient_at_that_power_factor_microvolt_per_K": {"300 K": -136, "600 K": -100}}, "gap_of_these_bands_eV": 0.93}, "ground_state": {"method": "r²SCAN", "program": "dft", "energy_above_hull_meV_per_atom": 21, "magnetic_order": "none"}, "notes_on_the_results": {"notes": ["The bands are r²SCAN's, corrected by a fit to HSE06's own levels at 37 k-points. Near the edges the fit misses a point that is left out of it by about 7 meV, on average.", "The bands have a gap of 0.93 eV, against a gap of 0.24 eV in r²SCAN with spin–orbit coupling. HSE06 was made self-consistent on a thin k-mesh, which can widen a narrow gap by about 0.05 eV.", "Within 0.3 eV of their bottom, the conduction bands have minima at Γ (one valley).", "The undoped values hang on the gap, and the coefficient above all on the assumption that electrons and holes have the same relaxation time. At 600 K they hold only for a perfect crystal, since a real one's defects can outnumber so few carriers. At 600 K the coefficient can be tens of μV/K off, since the sums count no state over 18 kT from the Fermi level. At 300 K the gap is too wide for the sums to give them.", "A null Seebeck coefficient at one doping is where the Fermi level would lie over 0.5 eV beyond the gap, which wasn't calculated.", "The highest power factor is sought among the dopings of 10¹⁷ to 10²¹ per cm³ that give the coefficient the carriers' own sign, and leave the Fermi level within 0.5 eV of the gap. At 300 and 600 K its coefficient is under 100 μV/K in size, so the carriers' own conduction of heat would leave a poor thermoelectric."]}, "run_times": {"this_property": ["r²SCAN+SOC single point with band energies, 6 runs (8 atoms, 5×5×5 k-mesh): from 13 s (bands at 5 k-points) to 39 s (bands at 62 k-points) on 16 vCPUs (AMD EPYC), summing to 2.5 min.", "Gaussian-process model of a hybrid's correction to the bands, 3 runs: 1 to 2 s each on 4 vCPUs (AMD EPYC), summing to 5 s.", "HSE06+SOC single point with band energies, 2 runs (8 atoms, 16 k-points, light settings): 2.9 min (bands at 18 k-points) and 3.4 min (bands at 14 k-points) on 16 vCPUs (AMD EPYC).", "BoltzTraP2, band interpolation and Boltzmann transport (8 atoms, 10 bands, 196 irreducible k-points): 10 s on 4 vCPUs (AMD EPYC).", "BoltzTraP2, band interpolation and search for valleys (8 atoms, 10 bands, 196 irreducible k-points): 10 s on 4 vCPUs (AMD EPYC).", "Together these used 2.4 vCPU-hours."]}}